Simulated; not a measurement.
{"formula": "SrGa2P2", "space_group": "P6_3/mmc", "property": "spin–orbit splittings at the band edges", "method": {"name": "r²SCAN with spin–orbit coupling", "program": "dft", "known_error": "In our tests on 11 semiconductors with no atom heavier than tellurium, r²SCAN's split-off energies were typically 5% under the measured ones (in Carrier and Wei, arXiv:cond-mat/0403409), while its gaps are usually too narrow, and its spin splittings have had only one test against measurement (Sakano et al., arXiv:1205.3005)."}, "notes": ["The bands, and so the gap, were made self-consistent with spin–orbit coupling, with no atom moved.", "The crystal has an inversion, which with time reversal keeps every level twofold, so no band's spins are split."], "caution": "The crystal's structure or ground state is in some doubt; see the notes after the results.", "values": {"r²SCAN_gap_without_the_coupling_eV": 0.38, "r²SCAN_gap_with_the_coupling_eV": 0.38, "valence_top_at": "Γ", "conduction_bottom_at": "M", "valence_spin_splitting_meV": 0, "valence_spin_splitting_coefficient_α_eV_Å": 0, "conduction_spin_splitting_meV": 0, "conduction_spin_splitting_coefficient_α_eV_Å": 0}, "structure": {"cell": {"a": 3.909, "c": 16.894}, "sites": [["Sr", "2a", 0, 0, 0], ["Ga", "4f", "1/3", "2/3", 0.1776], ["P", "4f", "1/3", "2/3", 0.6213]], "relaxed_in": "r²SCAN", "starting_structure": "a guess, made by putting other elements into another crystal's structure, and relaxing or resizing it with learned potentials"}, "ground_state": {"method": "r²SCAN", "program": "dft", "energy_above_hull_meV_per_atom": 12, "magnetic_order": "none"}, "notes_on_the_results": {"notes": ["Without the coupling, neither edge is a threefold level that lies clear of the other bands, so no split-off energy is given.", "The remaining notes are on the crystal's structure and ground state.", "The crystal lies 12 meV per atom above another structure of this formula, one built by analogy with a form of SrGa₂As₂, in space group P2/m.", "In r²SCAN, a gap as narrow as this crystal's is often half the real one, or less."]}, "run_times": {"this_property": ["r²SCAN+SOC single point with band energies (10 atoms, 98 k-points, with a search for the band edges over many further k-points): 17 s on 16 vCPUs (Intel Xeon)."]}}